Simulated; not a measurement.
{"formula": "NaLi2LaP2", "space_group": "P-3m1", "property": "spin–orbit splittings at the band edges", "method": {"name": "r²SCAN with spin–orbit coupling", "program": "dft", "known_error": "In our tests on 11 semiconductors with no atom heavier than tellurium, r²SCAN's split-off energies were typically 5% under the measured ones (in Carrier and Wei, arXiv:cond-mat/0403409), while its gaps are usually too narrow, and its spin splittings have had only one test against measurement (Sakano et al., arXiv:1205.3005)."}, "notes": ["The bands, and so the gap, were made self-consistent with spin–orbit coupling, with no atom moved.", "The crystal has an inversion, which with time reversal keeps every level twofold, so no band's spins are split."], "values": {"r²SCAN_gap_without_the_coupling_eV": 1.05, "r²SCAN_gap_with_the_coupling_eV": 1.05, "valence_top_at": "Γ", "conduction_bottom_at": "L", "valence_spin_splitting_meV": 0, "valence_spin_splitting_coefficient_α_eV_Å": 0, "conduction_spin_splitting_meV": 0, "conduction_spin_splitting_coefficient_α_eV_Å": 0}, "structure": {"cell": {"a": 4.325, "c": 7.103}, "sites": [["Na", "1a", 0, 0, 0], ["Li", "2d", "1/3", "2/3", 0.1545], ["La", "1b", 0, 0, 0.5], ["P", "2d", "1/3", "2/3", 0.7521]], "relaxed_in": "r²SCAN", "starting_structure": "a calculated one from the Alexandria database"}, "ground_state": {"method": "r²SCAN", "program": "dft", "energy_above_hull_meV_per_atom": 0, "magnetic_order": "none"}, "notes_on_the_results": {"notes": ["Without the coupling, the valence edge at Γ has three levels within 139 meV. With it, the second pair of levels there lies 121 meV lower than the first, and the third 173 meV lower. The closest fit to one threefold level has a split-off energy of 67 meV. That doesn't count as a value, since unrelated levels can fit an energy so far under their spread by chance.", "Without the coupling, the conduction edge isn't a threefold level that lies clear of the other bands, so it gets no split-off energy.", "The remaining notes are on the crystal's structure and ground state.", "At its size, the gap in r²SCAN is typically 20 to 40% too narrow, by our tests, and can be under half the real one."]}, "run_times": {"this_property": ["r²SCAN+SOC single point with band energies (6 atoms, 108 k-points, with a search for the band edges over many further k-points): 6 s on 16 vCPUs (AMD EPYC)."]}}